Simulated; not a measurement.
{"formula": "Rb2NpCl6", "space_group": "Fm-3m", "property": "electric field gradients and quadrupole couplings", "method": {"name": "r²SCAN+U (U = 1 eV on Np)", "program": "dft", "known_error": "In our tests on 74 crystals, none a known magnet or with a U, 83 quadrupole couplings lay typically 10% from the measured ones, but small ones can be far off, and in four salts with nearly degenerate d orbitals Fe's Mössbauer splittings were mostly 1.6 to 3 times too large."}, "notes": ["The gradients are for atoms at rest. Vzz is the tensor's principal value of largest size. A coupling is the size of eQVzz/h, for the isotope's tabulated quadrupole moment Q (Stone, IAEA, INDC(NDS)-0833, 2021).", "Spin–orbit coupling is left out, which can move the gradients at and beside Np. In our tests it moved some heavy elements' by next to nothing, and Bi's in Bi₂Se₃ by over half.", "The gradients are those of the magnetic state, whose order, uneven filling of the orbitals or slight distortion can give a site a gradient or an asymmetry that the structure's symmetry forbids. Where it makes a site's atoms differ, the largest is given. An NQR line leaves out the hyperfine field of that order, which would split it.", "The remaining notes are on the crystal's structure and ground state.", "The ground state's moments on neptunium are the spins alone, without the orbital moments that spin–orbit coupling brings. The real moments on neptunium, and their order, may be quite different, or they may vanish.", "r²SCAN+U can choose the wrong magnetic order, or give one to a crystal that really has none."], "caution": "The crystal's structure or ground state is in some doubt; see the notes after the results.", "structure": {"cell": {"a": 10.455}, "sites": [["Rb", "8c", 0.25, 0.25, 0.25], ["Np", "4a", 0, 0, 0], ["Cl", "24e", 0.2491, 0, 0]], "relaxed_in": "r²SCAN+U (U = 1 eV on Np)", "starting_structure": "a calculated one, made by putting other elements into a structure from the Materials Project or the Crystallography Open Database and relaxing it with the learned potential PET-OMat"}, "values": {"sites": {"Rb": {"Vzz_1e21_V_per_m2": 0.0}, "Np": {"Vzz_1e21_V_per_m2": 0.0}, "Cl": {"Vzz_1e21_V_per_m2": 2.69, "asymmetry": 0.0, "Vzz_axis": "along ⟨100⟩ (towards a neighbouring Np)", "isotope": "35Cl", "quadrupole_coupling_size_MHz": 5.32, "highest_NQR_line_MHz": 2.66}}}, "ground_state": {"method": "r²SCAN+U", "program": "dft", "energy_above_hull_meV_per_atom": 6, "magnetic_order": "ferromagnetic", "kind_of_order_is_decided_in_this_method": false}, "notes_on_the_results": {"notes": ["Among the atoms of Cl, Vzz lies along 3 different directions.", "By Löwdin's projections, Cl's p orbital along the axis of Vzz holds 1.74 electrons, and the two across it 1.86 each on average. These counts move charge from anions to cations, so they compare only between sites with like neighbours, and to about 0.03 electron. In our tests an imbalance of under 0.2 electron followed the gradient poorly.", "The remaining notes are on the crystal's structure and ground state.", "The crystal lies 6 meV per atom above another structure of this formula, one from Alexandria in space group P2_1/c.", "The magnetic order is undecided, since the lowest states are too close to rank with confidence. The spins lie 7.4 Å or more apart and hardly couple, so they would be paramagnetic at all but the lowest temperatures.", "The gap depends on the order: in r²SCAN+U and on the same k-points, another state, with opposed spins and no net moment, has a gap that is 0.12 eV wider.", "The electrons with a U may settle in several states, and this is the lowest that a search found in this cell."]}, "run_times": {"this_property": ["r²SCAN+U single point with electric field gradients (9 atoms, 128 k-points, spin-polarised): 30 s on 4 vCPUs (Intel Xeon).", "r²SCAN+U single point (9 atoms, 128 k-points, spin-polarised): 29 s on 4 vCPUs (Intel Xeon).", "Together these used 3.9 vCPU-minutes."]}}